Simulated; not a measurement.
{"material": "amorphous SiO₂/largely crystalline HfO₂ with an oxide layer of 75% Ag and 25% Sr", "family": "dipole layers between amorphous silica and largely crystalline hafnia", "design": {"dopant": "Ag", "codopant": "Sr", "share": 25}, "added_cations_1e14_per_cm2": {"Ag": 5.44, "Sr": 1.81}, "method": "Learned potentials made this structure. NEP89 quenched the two films, and PET-MAD relaxed them, and then, with every mass set to 25 u, melted the middle of the stack at 5000 K, held it at 3200 K for 4.5 ps, cooled it to 1400 K in 9 ps and then to 100 K, and relaxed it. r²SCAN at 500 eV (PAW, Γ point, dipole correction) then relaxed it for up to 12 steps, towards 0.12 eV/Å. Atoms tagged 0 stayed where the potentials put them, and those tagged 2 moved as one body. The undoped stacks' and crystalline oxides' values were calculated beforehand in the DFT code, with the same PAW files. A threshold shift is the vacuum step of a blank, which is the same stack with a layer of HfO₂, less this stack's.", "check_against_measurements": "This method missed its check: for six elements, differences between mean shifts were 0.32 V off, where 0.25 was allowed and predicting no change gives 0.44. That supports a large change's direction, and not its size. The other quantities are unchecked. No measured shift was compared for Ag. Measured with Sr alone, in other stacks: the most negative of five caps of unknown dose (Kirsch et al., Applied Physics Letters, 2008), whose shifts were 0.25 to 0.6 V in size (Sivasubramani et al., VLSI Symposium 2007).", "limits": "There is no silicon channel, gate metal or fixed charge, and the layer was put at the interface by hand. The potentials have no explicit long-range electrostatics. PET-MAD's energies favour large dipoles more than r²SCAN's do, so it probably exaggerates differences between layers. The slab's free faces can set its gap. The melt's height is fixed by an assumed volume for each oxide, which the added thickness mostly repeats.", "note": "This is one small glass. Its step scatters from glass to glass by 0.6 to 1.2 V, depending on the layer, so only the mean of many is a prediction. A state's shares are as the DFT code divides it among the atoms, and another division would give other shares.", "zero_of_the_shifts": "The blank only adds HfO₂ to HfO₂, which should shift nothing, yet its vacuum step lies 0.26 ± 0.05 V from that of the stack with no layer, for an unknown cause. So the zero of these shifts is unsure by about that much, and those from the blank were mostly more negative than the measured ones.", "threshold_shift_of_all_cells_V": {"mean": -1.051, "standard_error": 0.075, "cells": 123, "mean_from_the_stack_with_no_layer": -0.787}, "r2SCAN": {"vacuum_step_hafnia_less_silica_eV": -0.559, "slab_gap_eV": 2.689, "highest_filled_state_shares": {"Si": 0.02, "O": 0.31, "Hf": 0.0, "Ag": 0.66, "Sr": 0.0}, "lowest_empty_state_shares": {"Si": 0.06, "O": 0.43, "Hf": 0.01, "Ag": 0.49, "Sr": 0.01}, "threshold_shift_V": -0.682, "largest_force_left_eV_per_angstrom": 0.098, "dopants": {"Ag": {"effective_coordination_number": 2.3, "oxygen_bond_angstrom": 2.222, "share_of_its_oxygens_on_Si": 1.0, "share_of_its_oxygens_on_Hf": 0.3}, "Sr": {"effective_coordination_number": 4.85, "oxygen_bond_angstrom": 2.497, "share_of_its_oxygens_on_Si": 0.5, "share_of_its_oxygens_on_Hf": 0.62}}, "Si_O_Si_bridges": 39, "oxygens_on_one_Si": 18, "O_O_bonds": 0}, "structure_from_the_learned_potentials": {"cell_angstrom": [10.5, 10.5, 29.0], "elements": "Si Si O O O O Si Si O Si Si Si O O Si O O O O O Si Si Si O Si Si O O Si Si O Si O O O O O Si Si O O O O O O O O O O O Si O Si O O O Si O O O Si O O O O O O O O Si Si O O O O O Hf Hf Hf O O O Hf O O O O O Hf O Hf O Hf O O O O Hf O O Hf O Hf Hf Hf O O Hf Hf O Hf O O O O O Hf O O O O O Hf Hf Hf O Hf O Hf O O O O O O Hf O O O O O Hf O Hf O O Ag Ag O Ag Sr Sr Ag Ag Ag O O", "tags": "1110111010001000001010101001111100010000111001100100101001011110011001011121111112121222212121211222122211121122221211122121211222111122222211211111111111111", "positions_angstrom": [[2.34, 9.555, 12.776], [8.019, 1.225, 9.4], [1.845, 5.651, 9.731], [2.651, 1.291, 7.414], [3.719, 8.733, 13.129], [0.538, 0.358, 17.739], [4.384, 7.604, 12.167], [8.625, 1.405, 6.304], [8.575, 7.243, 12.607], [2.862, 2.906, 7.344], [1.826, 6.92, 8.697], [10.411, 3.842, 6.255], [2.857, 3.969, 11.507], [6.499, 3.457, 7.578], [7.624, 4.631, 7.622], [4.256, 3.054, 6.423], [7.015, 5.874, 6.798], [8.949, 10.359, 5.882], [5.972, 7.482, 12.384], [7.37, 8.236, 5.756], [10.196, 2.437, 11.071], [3.783, 0.12, 7.451], [2.174, 4.072, 10.04], [3.461, 9.398, 6.42], [7.324, 6.904, 11.671], [7.291, 8.768, 8.962], [8.755, 1.414, 7.948], [10.332, 5.45, 15.651], [9.052, 4.924, 16.45], [7.753, 4.07, 10.529], [0.174, 1.994, 12.519], [3.288, 4.73, 12.938], [2.096, 7.242, 5.551], [6.136, 8.044, 8.072], [7.091, 1.838, 5.818], [3.683, 6.221, 12.461], [9.135, 4.276, 7.167], [0.604, 6.722, 6.038], [6.324, 7.329, 6.609], [3.176, 3.6, 8.803], [2.407, 0.402, 13.689], [1.019, 8.683, 12.951], [7.202, 2.535, 10.051], [7.843, 4.937, 9.186], [9.776, 2.42, 5.673], [7.529, 7.859, 10.298], [1.661, 8.322, 9.507], [1.421, 3.504, 6.838], [3.222, 7.095, 7.874], [7.081, 5.26, 11.468], [3.409, 7.758, 6.396], [8.639, 8.682, 8.003], [0.286, 9.633, 16.602], [4.869, 7.239, 5.887], [4.072, 8.061, 10.634], [10.0, 7.893, 5.773], [8.78, 8.806, 6.355], [2.486, 10.091, 11.226], [7.026, 10.352, 9.21], [8.384, 7.588, 18.375], [6.246, 0.347, 16.097], [4.603, 3.935, 13.471], [0.879, 3.053, 10.094], [5.224, 0.85, 7.227], [3.758, 9.966, 8.912], [9.731, 9.744, 15.469], [2.115, 4.824, 14.029], [0.204, 5.249, 5.418], [0.657, 6.54, 7.656], [3.004, 9.126, 10.039], [5.748, 2.313, 6.706], [9.153, 3.7, 11.238], [2.162, 2.224, 16.01], [6.209, 2.304, 19.799], [7.882, 2.43, 23.577], [9.023, 5.192, 18.114], [7.054, 6.092, 18.03], [4.823, 4.094, 19.391], [4.538, 7.506, 19.493], [3.653, 3.944, 17.686], [8.418, 0.596, 18.002], [2.632, 5.935, 23.57], [10.076, 7.83, 19.472], [10.324, 2.433, 23.52], [7.648, 5.697, 16.036], [7.884, 5.929, 23.572], [2.626, 9.434, 23.574], [10.278, 7.686, 21.563], [9.029, 7.682, 23.149], [3.286, 0.602, 17.792], [6.442, 9.43, 22.049], [8.935, 2.648, 19.27], [9.03, 0.679, 23.152], [0.957, 9.382, 19.928], [7.555, 4.176, 21.76], [7.078, 9.47, 16.192], [8.926, 9.514, 19.798], [3.776, 0.681, 23.15], [5.028, 0.68, 21.565], [7.557, 0.678, 21.763], [2.329, 2.56, 18.073], [5.029, 7.679, 21.563], [3.776, 7.683, 23.146], [3.778, 4.182, 23.151], [9.88, 0.792, 19.43], [3.641, 2.383, 19.688], [4.911, 0.211, 15.223], [1.192, 5.935, 22.043], [7.371, 9.357, 18.325], [6.276, 5.908, 19.901], [6.442, 5.929, 22.048], [7.556, 7.681, 21.761], [5.028, 4.18, 21.566], [10.28, 0.681, 21.564], [3.688, 9.448, 19.784], [10.325, 5.934, 23.517], [2.271, 9.385, 18.38], [5.906, 0.559, 17.747], [6.202, 9.546, 19.924], [2.306, 7.685, 21.755], [2.307, 0.684, 21.758], [3.079, 7.671, 18.006], [6.441, 2.427, 22.05], [7.49, 2.417, 17.726], [1.19, 9.434, 22.044], [3.719, 5.742, 19.687], [4.804, 0.71, 19.488], [10.32, 9.434, 23.519], [1.193, 2.433, 22.046], [2.631, 2.434, 23.575], [8.886, 3.316, 16.394], [0.355, 8.323, 17.618], [0.534, 6.038, 19.872], [6.33, 4.147, 17.918], [5.067, 9.43, 23.517], [9.029, 4.178, 23.147], [5.073, 2.43, 23.523], [5.075, 5.934, 23.523], [7.878, 9.43, 23.582], [2.307, 4.183, 21.76], [0.939, 2.339, 19.82], [10.311, 4.154, 19.398], [10.279, 4.179, 21.561], [3.03, 0.545, 15.612], [0.951, 3.999, 17.815], [5.842, 7.682, 17.941], [9.991, 0.27, 13.617], [9.87, 8.803, 11.378], [1.877, 9.496, 16.119], [8.052, 8.271, 14.519], [2.222, 5.76, 16.709], [0.424, 3.223, 14.622], [0.272, 6.928, 14.057], [3.872, 1.959, 13.151], [6.145, 4.615, 14.801], [9.338, 1.15, 10.398], [6.958, 1.755, 15.846]]}, "structure_after_r2SCAN": {"cell_angstrom": [10.5, 10.5, 29.0], "elements": "Si Si O O O O Si Si O Si Si Si O O Si O O O O O Si Si Si O Si Si O O Si Si O Si O O O O O Si Si O O O O O O O O O O O Si O Si O O O Si O O O Si O O O O O O O O Si Si O O O O O Hf Hf Hf O O O Hf O O O O O Hf O Hf O Hf O O O O Hf O O Hf O Hf Hf Hf O O Hf Hf O Hf O O O O O Hf O O O O O Hf Hf Hf O Hf O Hf O O O O O O Hf O O O O O Hf O Hf O O Ag Ag O Ag Sr Sr Ag Ag Ag O O", "tags": "1110111010001000001010101001111100010000111001100100101001011110011001011121111112121222212121211222122211121122221211122121211222111122222211211111111111111", "positions_angstrom": [[2.367, 9.519, 12.746], [8.017, 1.223, 9.399], [1.854, 5.654, 9.73], [2.651, 1.291, 7.414], [3.726, 8.663, 13.097], [0.694, 0.163, 17.593], [4.416, 7.563, 12.124], [8.625, 1.405, 6.304], [8.621, 7.124, 12.541], [2.862, 2.906, 7.344], [1.826, 6.92, 8.697], [10.411, 3.842, 6.255], [2.868, 3.927, 11.485], [6.499, 3.457, 7.578], [7.624, 4.631, 7.622], [4.256, 3.054, 6.423], [7.015, 5.874, 6.798], [8.949, 10.359, 5.882], [6.009, 7.508, 12.332], [7.37, 8.236, 5.756], [10.197, 2.427, 11.039], [3.783, 0.12, 7.451], [2.175, 4.071, 10.036], [3.461, 9.398, 6.42], [7.336, 6.87, 11.633], [7.291, 8.768, 8.962], [8.755, 1.414, 7.948], [10.501, 5.338, 15.514], [9.223, 4.788, 16.307], [7.742, 4.055, 10.522], [0.199, 1.952, 12.465], [3.474, 4.632, 12.873], [2.096, 7.242, 5.551], [6.136, 8.044, 8.072], [7.091, 1.838, 5.818], [3.803, 6.138, 12.396], [9.135, 4.276, 7.167], [0.604, 6.722, 6.038], [6.324, 7.329, 6.609], [3.176, 3.6, 8.803], [2.463, 0.37, 13.642], [1.046, 8.644, 12.899], [7.189, 2.527, 10.034], [7.843, 4.937, 9.186], [9.776, 2.42, 5.673], [7.552, 7.849, 10.278], [1.656, 8.328, 9.487], [1.421, 3.504, 6.838], [3.222, 7.095, 7.874], [7.044, 5.234, 11.442], [3.409, 7.758, 6.396], [8.639, 8.682, 8.003], [0.453, 9.442, 16.456], [4.869, 7.239, 5.887], [4.068, 8.023, 10.598], [10.0, 7.893, 5.773], [8.78, 8.806, 6.355], [2.519, 10.076, 11.21], [7.026, 10.352, 9.21], [8.525, 7.42, 18.25], [6.398, 0.215, 15.942], [4.844, 3.823, 13.225], [0.868, 3.069, 10.066], [5.224, 0.85, 7.227], [3.758, 9.966, 8.912], [9.875, 9.575, 15.344], [2.424, 4.687, 14.079], [0.204, 5.249, 5.418], [0.657, 6.54, 7.656], [3.01, 9.106, 10.025], [5.748, 2.313, 6.706], [9.144, 3.678, 11.221], [2.339, 2.065, 15.91], [6.376, 2.132, 19.642], [8.036, 2.258, 23.424], [9.189, 5.044, 17.967], [7.203, 5.939, 17.868], [5.002, 3.934, 19.243], [4.703, 7.35, 19.341], [3.837, 3.782, 17.548], [8.568, 0.444, 17.864], [2.786, 5.762, 23.417], [10.228, 7.654, 19.324], [10.477, 2.261, 23.366], [7.821, 5.553, 15.876], [8.038, 5.756, 23.419], [2.779, 9.262, 23.421], [10.431, 7.513, 21.41], [9.182, 7.51, 22.996], [3.445, 0.436, 17.672], [6.595, 9.258, 21.896], [9.107, 2.497, 19.106], [9.183, 0.507, 22.998], [1.106, 9.196, 19.782], [7.708, 4.004, 21.607], [7.199, 9.32, 16.05], [9.085, 9.35, 19.634], [3.929, 0.509, 22.997], [5.181, 0.508, 21.412], [7.711, 0.505, 21.61], [2.505, 2.417, 17.95], [5.182, 7.507, 21.41], [3.929, 7.511, 22.994], [3.932, 4.01, 22.998], [10.036, 0.625, 19.278], [3.807, 2.227, 19.56], [5.069, 0.12, 15.044], [1.346, 5.763, 21.89], [7.532, 9.199, 18.177], [6.451, 5.739, 19.743], [6.596, 5.757, 21.895], [7.71, 7.509, 21.608], [5.181, 4.008, 21.413], [10.433, 0.509, 21.411], [3.834, 9.286, 19.655], [10.478, 5.762, 23.364], [2.43, 9.21, 18.251], [6.048, 0.412, 17.584], [6.35, 9.372, 19.763], [2.459, 7.513, 21.602], [2.461, 0.512, 21.605], [3.247, 7.513, 17.865], [6.595, 2.255, 21.897], [7.663, 2.272, 17.579], [1.343, 9.262, 21.891], [3.9, 5.583, 19.54], [4.957, 0.548, 19.342], [10.474, 9.262, 23.366], [1.346, 2.261, 21.893], [2.784, 2.262, 23.422], [9.075, 3.181, 16.245], [0.504, 8.135, 17.468], [0.694, 5.869, 19.726], [6.506, 3.986, 17.762], [5.22, 9.258, 23.364], [9.183, 4.006, 22.994], [5.226, 2.258, 23.37], [5.228, 5.762, 23.37], [8.031, 9.258, 23.429], [2.46, 4.011, 21.607], [1.1, 2.173, 19.663], [10.481, 3.994, 19.238], [10.432, 4.007, 21.408], [3.194, 0.387, 15.535], [1.135, 3.857, 17.664], [5.991, 7.514, 17.77], [10.03, 0.241, 13.576], [9.869, 8.744, 11.402], [2.041, 9.316, 15.968], [8.104, 8.135, 14.43], [2.426, 5.612, 16.548], [0.654, 3.119, 14.542], [0.334, 6.963, 14.103], [4.072, 1.834, 13.065], [6.368, 4.523, 14.565], [9.34, 1.146, 10.373], [7.151, 1.602, 15.692]]}, "run_times": ["melt and quench of 2 cells with the learned potential PET-MAD, 64 runs (157 atoms): 2,708 to 5,599 s each on 4 vCPUs (AMD EPYC, Intel Xeon).", "r²SCAN relaxation, 125 runs (157 atoms): 108 to 845 s each on 16 vCPUs (AMD EPYC, Intel Xeon).", "HSE06 single point, 4 runs (157 atoms): 424 to 968 s each on 16 vCPUs (AMD EPYC, Intel Xeon)."]}